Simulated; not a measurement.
{"formula": "RbTlCoI4", "space_group": "P2_1/m", "property": "electric field gradients and quadrupole couplings", "method": {"name": "r²SCAN+U+rVV10 (U = 2.3 eV on Co)", "program": "dft", "known_error": "In our tests on 74 crystals, none a known magnet or with a U, 83 quadrupole couplings lay typically 10% from the measured ones, but small ones can be far off, and in four salts with nearly degenerate d orbitals Fe's Mössbauer splittings were mostly 1.6 to 3 times too large."}, "notes": ["The gradients are for atoms at rest. Vzz is the tensor's principal value of largest size. A coupling is the size of eQVzz/h, for the isotope's tabulated quadrupole moment Q (Stone, IAEA, INDC(NDS)-0833, 2021). A site's number counts its element's sites in the structure's order.", "Spin–orbit coupling is left out, which can move the gradients at and beside Tl and I. In our tests it moved some heavy elements' by next to nothing, and Bi's in Bi₂Se₃ by over half.", "We haven't compared a gradient at Tl with measurement, so the known error doesn't cover it.", "The gradients are those of the magnetic state, whose order, uneven filling of the orbitals or slight distortion can give a site a gradient or an asymmetry that the structure's symmetry forbids. Where it makes a site's atoms differ, the largest is given. An NQR line leaves out the hyperfine field of that order, which would split it.", "The remaining notes are on the crystal's structure and ground state.", "In our tests on five chlorides and bromides, the gap in r²SCAN with a U was up to 1.5 eV too narrow.", "With spin–orbit coupling a gap in r²SCAN+U+rVV10 is usually too narrow, so it needn't be nearer the real one than the gap without.", "r²SCAN+U+rVV10 can choose the wrong magnetic order, or give one to a crystal that really has none."], "caution": "Some of these results are doubtful; see the notes after them.", "values": {"sites": {"Rb": {"Vzz_1e21_V_per_m2": -2.33, "asymmetry": 0.45, "isotope": "87Rb", "quadrupole_coupling_size_MHz": 7.52, "highest_NQR_line_MHz": 3.88}, "Tl": {"Vzz_1e21_V_per_m2": -3.74, "asymmetry": 0.14}, "Co": {"Vzz_1e21_V_per_m2": 0.98, "asymmetry": 0.81, "isotope": "59Co", "quadrupole_coupling_size_MHz": 9.94, "highest_NQR_line_MHz": 1.98}, "I1": {"Vzz_1e21_V_per_m2": 30.5, "asymmetry": 0.24, "Vzz_axis": "towards a neighbouring Co", "isotope": "127I", "quadrupole_coupling_size_MHz": 507, "highest_NQR_line_MHz": 150}, "I2": {"Vzz_1e21_V_per_m2": 27.9, "asymmetry": 0.14, "Vzz_axis": "towards a neighbouring Co", "isotope": "127I", "quadrupole_coupling_size_MHz": 464, "highest_NQR_line_MHz": 139}, "I3": {"Vzz_1e21_V_per_m2": 17.8, "asymmetry": 0.14, "Vzz_axis": "towards a neighbouring Co", "isotope": "127I", "quadrupole_coupling_size_MHz": 296, "highest_NQR_line_MHz": 88.6}}}, "structure": {"cell": {"a": 7.593, "b": 7.928, "c": 9.898, "beta": 109.23}, "sites": [["Rb", "2e", 0.2015, 0.25, 0.0402], ["Tl", "2e", 0.2754, 0.25, 0.5788], ["Co", "2e", 0.7901, 0.25, 0.2159], ["I", "2e", 0.575, 0.25, 0.3723], ["I", "2e", 0.6273, 0.25, 0.9375], ["I", "4f", 0.0185, -0.0047, 0.2863]], "relaxed_in": "r²SCAN+U+rVV10 (U = 2.3 eV on Co)", "starting_structure": "a calculated one from the Alexandria database"}, "ground_state": {"method": "r²SCAN+U+rVV10", "program": "dft", "energy_above_hull_meV_per_atom": 7, "magnetic_order": "antiferromagnetic"}, "notes_on_the_results": {"notes": ["By Löwdin's projections, I1's p orbital along the axis of Vzz holds 1.69 electrons, and the two across it 1.90 each on average; I2's p orbital along the axis of Vzz holds 1.71 electrons, and the two across it 1.92 each on average; I3's p orbital along the axis of Vzz holds 1.75 electrons, and the two across it 1.85 each on average. These counts move charge from anions to cations, so they compare only between sites with like neighbours, and to about 0.03 electron. In our tests such counts followed large changes of a gradient, but not always those of about 10%.", "Where the asymmetry is near 1, Vzz's sign and axis say little.", "The remaining notes are on the crystal's structure and ground state.", "The electrons with a U may settle in several states, and this is the lowest that a search found in this cell.", "The ground state's band edges weren't searched for again with spin–orbit coupling, so its gap with that may be too wide."]}, "run_times": {"this_property": ["r²SCAN+U+rVV10 single point with electric field gradients (28 atoms, 36 k-points, spin-polarised): 91 s on 16 vCPUs (Intel Xeon).", "r²SCAN+U+rVV10 single point (28 atoms, 36 k-points, spin-polarised): 2.7 min on 16 vCPUs (Intel Xeon).", "Together these used 67 vCPU-minutes."]}}